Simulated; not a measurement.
{"formula": "Ni2ZnGa2", "space_group": "P4/mbm", "property": "orbital make-up of the electronic states", "method": {"name": "r²SCAN, with Löwdin's projections of the states", "program": "our DFT code", "known_error": "In our tests on 61 crystals, our DFT code and VASP agreed within 0.05 eV on a centre and 1 point on a share nine times in ten, but another choice of orbitals often changes a share by 10 to 60% of itself, and typically moves a centre by 0.1 eV, or by 0.3 for an early metal's d and 0.7 for a metal's p."}, "notes": ["Our DFT code projects the states on free atoms' orbitals, made orthogonal by Löwdin's method, and our own script averages over energy, so counts and shares are approximate.", "A shell's centre is the mean energy of the middle 80% of its filled states, over all its element's atoms, and its marks are the means around their 10% and 90% points. Its count includes its share of the bonds, so a formally empty shell has one too.", "In our tests against measurement (in arXiv:1505.05245 and arXiv:2007.11150), r²SCAN put the d states of Zn and Cd 1.6 to 3.2 eV too high.", "Energies are from the Fermi level, and states are counted down to −12 eV, or −17 for Zn 3d, Ga 4s and Ga 4p. A shell may have gaps between its marks, so its centre is a mean and needn't be a level. Weight in a distant band can pull a mark far out, and the centre too.", "Densities of states are of both spins, and are converged to about 5%, except beside narrow peaks and in dips. Those at the Fermi level are averaged over about 0.1 eV, so beside a steep edge they take in its tail.", "The rest of the states lies in shells that aren't named, such as most elements' outer s, or in no orbital, as between the atoms. Most metals' empty p shells aren't projected on, so their neighbours' counts and shares take in part of that weight."], "caution": "The crystal's structure or ground state is in some doubt; see the notes after the results.", "values": {"filled_shells": {"Ni 3d": {"electrons_per_atom": 9.0, "centre_eV": -2.24, "lower_mark_eV": -3.7, "upper_mark_eV": -1.1}, "Zn 3d": {"electrons_per_atom": 10.0, "centre_eV": -7.77, "lower_mark_eV": -8.1, "upper_mark_eV": -7.3}, "Ga 4s": {"electrons_per_atom": 1.2, "centre_eV": -7.39, "lower_mark_eV": -10.5, "upper_mark_eV": -3.4}, "Ga 4p": {"electrons_per_atom": 2.6, "centre_eV": -4.34, "lower_mark_eV": -8.8, "upper_mark_eV": -1.1}}, "states_at_the_fermi_level_per_eV_per_atom": 0.21, "mean_states_per_eV_per_atom_in_ranges_from_the_fermi_level": {"−1.5 to 0 eV": 0.52, "−0.3 to 0 eV": 0.25, "0 to 0.3 eV": 0.19, "0 to 1.5 eV": 0.25}, "shares_at_the_fermi_level_percent": {"Ni 3d": 47, "Ga 4p": 33, "Ga 4s": 6, "the rest": 14}, "states_at_the_fermi_level_per_eV_per_atom_of_its_element": {"Ni 3d": 0.25, "Zn 3d": 0.005, "Ga 4s": 0.029, "Ga 4p": 0.17}}, "structure": {"cell": {"a": 6.583, "c": 2.977}, "sites": [["Ni", "4g", 0.146, 0.646, 0], ["Zn", "2a", 0, 0, 0], ["Ga", "4h", 0.348, 0.848, 0.5]], "relaxed_in": "r²SCAN", "starting_structure": "a calculated one from the Alexandria database"}, "ground_state": {"method": "r²SCAN", "program": "our DFT code", "energy_above_hull_meV_per_atom": 100, "magnetic_order": "none"}, "notes_on_the_results": {"notes": ["Within 1.5 eV of the Fermi level the density of states, per eV and atom and averaged over about 0.1 eV, is highest (0.80) at −0.85 eV. Within 1.5 eV of the Fermi level it is lowest (0.13) at +0.45 eV.", "The remaining notes are on the crystal's structure and ground state.", "Another structure of this formula, one from Alexandria in space group P-3m1, lies 71 meV per atom below the crystal."]}, "run_times": {"this_property": ["Our DFT code, r²SCAN single point with density of states (10 atoms, 432 k-points, 2,200-point k-mesh for the density of states): 48 s on 16 vCPUs (Intel Xeon)."]}}